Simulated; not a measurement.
{"formula": "AgCuCdSiSe4", "space_group": "I-4", "property": "point defect", "of": {"defect": "Sr on Ag's site"}, "method": {"name": "DD-RSH-CAM supercell at one k-point, with the atoms held where r²SCAN left them after a search in PBEsol, and corrected for its size", "program": "VASP 6.6.1, with our DFT code for the band gap and the permittivities, and pydefect 0.10.1 for the correction", "known_error": "Seventeen donors' levels were 0.19 eV from measured ones on average, but the six deeper than 0.1 eV were 0.4 off and the worst 1.7."}, "notes": ["Charges from +1 to −1 were calculated, in a supercell of 48 atoms whose images lie 10.8 Å apart. There, at one mean-value k-point, away from Γ, VASP relaxed nine defect structures with PBEsol, and then, with r²SCAN, the best at each charge that the defect held. A relaxation stops, often at its first step in the second functional, once it is predicted to gain under 4 meV more in the first or 8 meV in the second, and that gain is counted. One that runs out of steps may have up to 50 meV left. The size correction (after Kumagai and Oba) uses a static permittivity of 10.1 to 11.6 by axis.", "Only the nearest neighbours are listed, so longer bonds may be left out.", "A shallow level's depth isn't the hybrid's own, since the model takes its mass and permittivity from the study in r²SCAN.", "The remaining notes are on the crystal's structure and ground state.", "r²SCAN puts Cu's and Ag's filled d levels too high, so such a compound's gap is typically 0.6 to 1.1 eV too narrow, and can close."], "caution": "Some of these results are doubtful; see the notes after them.", "structure": {"cell": {"a": 5.832, "c": 11.269}, "sites": [["Ag", "2a", 0, 0, 0], ["Cu", "2b", 0, 0, 0.5], ["Cd", "2c", 0, 0.5, 0.25], ["Si", "2d", 0, 0.5, 0.75], ["Se", "8g", 0.2054, 0.2622, 0.6265]], "relaxed_in": "r²SCAN", "starting_structure": "a calculated one from the Open Quantum Materials Database"}, "values": {"host_band_gap_eV": 1.86, "stable_charges": [1, 0], "transition_levels": [{"charges": "+1/0", "above_valence_band_eV": 1.84, "below_conduction_band_eV": 0.01, "kind": "shallow donor"}]}, "ground_state": {"method": "r²SCAN", "program": "our DFT code", "energy_above_hull_meV_per_atom": 12, "magnetic_order": "none"}, "notes_on_the_results": {"notes": ["VASP then ran DD-RSH-CAM on two of the defect's structures and on the perfect cell, with the atoms held. Those are the states that were stable in r²SCAN or might become so, and the hybrid hasn't tested any other charge. The valence-band top is the perfect cell's highest level, moved by r²SCAN's step from its k-point to the true top, and the gap of 1.9 eV is DD-RSH-CAM's by our DFT code. DD-RSH-CAM's share of exact exchange falls from 100% at short range to 12% at long range, which is the inverse of the crystal's electronic permittivity, and is half way between at 0.4 Å. In our tests DD-RSH-CAM gives Cu₂O its measured gap, but makes those of CuCl, CuBr and CuI 0.5 to 0.8 eV too wide.", "As the Fermi level rises through the gap, the defect's charge goes from +1 to 0. (+1/0) is shallow: no deeper state of its electron was found, and a hydrogen-like model with a calculated band mass of 0.13 free-electron masses binds it by roughly 0.014 eV. No negative state was found to be stable in the gap.", "Counting from the valence-band top, the study from r²SCAN's energies, in HSE06's gap of 1.4 eV, has (+1/0) shallow, about 0.014 eV from the conduction-band bottom by a hydrogen-like model.", "At a charge of +1, it has 4 Se at 2.92 Å, where Ag had 4 Se at 2.63 Å.", "In DD-RSH-CAM some of the charge is in a band at a charge of 0, so that state is left out.", "At a charge of −1 the extra electrons spread widely from each of the search's usual starting structures that settled in PBEsol, whose conduction band lies too low. So three distorted starting structures were relaxed again at a k-point where that band lies 0.46 eV higher. The lowest structure that kept those electrons localised wasn't the best at that charge back at the usual k-point. A DX centre isn't ruled out.", "These further numbers aren't settled. A state at a charge of 0 isn't counted, since some of the charge is in a band. If it is counted, then by DD-RSH-CAM's own states, at +1 and 0, (+1/0) lies 0.52 eV inside the conduction band. The energy of so spread an electron depends on the cell. At its one k-point, the perfect crystal's lowest empty level lies 0.94 eV above the conduction-band bottom, and the electron gains up to 0.22 eV by exchange with itself."]}, "run_times": {"this_property": ["Our DFT code, r²SCAN DFPT permittivity and Born charges with their ground state (8 atoms, 200 k-points, further k-points of its own for the field's response): 57 s on 16 vCPUs (AMD EPYC).", "Our DFT code, RPA@r²SCAN dielectric matrix at one q-point with its ground state (8 atoms, 4 k-points, 799 empty bands, 150 eV screening cutoff): 18 s on 16 vCPUs (AMD EPYC).", "Our DFT code, DD-RSH-CAM single point (8 atoms, 75 k-points): 52 s on 16 vCPUs (AMD EPYC).", "Our DFT code, DD-RSH-CAM's screened stand-in single point with band energies (8 atoms, 75 k-points, bands at 1 k-point): 70 s on 16 vCPUs (AMD EPYC).", "Our DFT code, r²SCAN single point (8 atoms, 4×4×4 k-mesh): 8 s on 4 vCPUs (AMD EPYC).", "Our DFT code, HSE06 single point with band energies (8 atoms, 75 k-points, bands at 1 k-point): 58 s on 16 vCPUs (AMD EPYC).", "Our DFT code, r²SCAN single point with band energies (8 atoms, 5×5×5 k-mesh, bands at 4 k-points): 15 s on 4 vCPUs (AMD EPYC).", "Our DFT code, r²SCAN DFPT Γ-point phonons, permittivity and Born charges with their ground state (8 atoms, 200 k-points, further k-points of its own for the field's response): 75 s on 16 vCPUs (AMD EPYC).", "pydefect, finite-size charge corrections, 10 runs: 2 to 3 s each on 4 vCPUs (AMD EPYC), summing to 25 s.", "Its runs, timed or not, include those on the perfect crystal, and the semilocal search for the defect's structures."]}}